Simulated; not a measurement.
{"step": "SiF2I* → SiFI* + F*", "face": "PtSi(011)", "about": "Part of a network of reactions for the thermal atomic layer deposition of PtSi on itself. The slab was cut from the crystal at rev-vdW-DF2's lattice (a = 5.657, b = 3.626, c = 5.967 Å), and is 8.2 Å thick, with its lowest 50% of atoms held and Si outermost. In rev-vdW-DF2 it had the lowest surface energy of 37 endings of 9 low-index faces that aren't polar, each in its smallest cell, at chemical potentials midway between those of the film's equilibria with its two neighbouring solids. In rev-vdW-DF2's tests of this slab with Cl, CO and an adatom, a finer k-mesh than the energies' moved an energy of adsorption by up to 0.02 eV (1.4%), and more held layers by 0.11 eV (9.7%), where the percentages are of those energies' mean size.", "method": "Plane-wave PAW DFT in our DFT code. rev-vdW-DF2 made the structures and vibrations, from starts that learned potentials proposed, and r²SCAN+rVV10, optB88-vdW and RPBE are single points on those structures. optB88-vdW is close kin to rev-vdW-DF2, so their agreement shows little, and RPBE has no dispersion, so it binds large fragments too weakly. A star marks what is adsorbed. Each fragment is alone in its cell on a clean face, where a film that grows is crowded and rough. Energies are electronic, with no zero-point energy unless they say so. The slab is Pt48Si48, with its lowest 48 atoms held, in a cell of 1.58 nm² by 25 Å, with a dipole correction. Its k-mesh is 2×2 shifted for structures and 2×2 shifted for energies, which are extrapolated from a Gaussian smearing of 0.2 eV. Each energy had a search for lower electronic states. rev-vdW-DF2's also tested for a magnet, and the other methods have spin only where it found one. Wavenumbers are with the slab held still, so by the reduced mass the stretch of a bond to one of its atoms is too low, by up to about half where that atom is much the lighter. Reactants and products are each at their lowest found, and apart, from runs that aren't among those timed here. Atoms count as bonded within 1.22 times the sum of their covalent radii plus 0.1 Å, and hollows of different stacking aren't told apart.", "search": "The learned potential PET-MAD began 18 scans and 40 guesses with the bonds half made, and refined the lowest, which it also tried at 24 other places. Another learned potential climbed from 32 copies of the lowest tops. DFT tried 4 of the lowest paths, and a lower one may exist. Moves between sites and conformers are taken to be faster than the step. One calculator jumped between all these structures, which is the likely cause of any warning on its trajectory's energy.", "known_errors": ["Against 15 barriers of small molecules on Ru, Rh, Ir and NiAl, derived from measurements (three are those of functionals that match molecular beams, one of them RPBE), the mean absolute error was 0.41 eV (46% of the mean size) in rev-vdW-DF2, 0.50 (55%) in r²SCAN+rVV10, 0.35 (39%) in optB88-vdW and 0.16 (18%) in RPBE. On average rev-vdW-DF2 put the 7 from the gas 0.56 eV (77%) too low, the 5 splittings on the surface 0.29 eV (31%) too low and the 3 recombinations 0.28 eV (22%) too high. In rev-vdW-DF2, 29 differences between them of over 0.2 eV (0.87 on average) were 58% off, and 86% had the right sign. So rev-vdW-DF2 missed our pass mark (0.2 eV and 25%, with differences under 50% off and 85% right in sign). RPBE met it. Trends between faces are barely tested. No measured case had a halogen, a precursor or a large ligand, or was on Mo or a silicide.", "A random 162 steps were searched again on PET-MAD alone, about three times as hard and from another seed. In rev-vdW-DF2 its top was over 0.1 eV lower (about 14% of a typical barrier) in 24, and that much higher in 11. Only 10 of the lower ones were converged saddles that lead to the products, and those were at most 0.5 eV lower.", "As a test of the program alone, VASP made r²SCAN+rVV10 single points on the same structures for 1099 steps of smaller fragments without spin. Its barriers differed from our DFT code's by a mean 0.004 eV (0.6% of their mean size), and by at most 0.03."], "outcome": "The top is a saddle that was converged on DFT's forces, with a negative curvature along its mode. DFT relaxations from its two sides gave the structures before and after it. Those could stop at 0.05 eV/Å, so either may be a shelf and no true minimum.", "top_above_the_reactants_eV": {"rev-vdW-DF2": 0.57, "r²SCAN+rVV10": 0.65, "optB88-vdW": 0.61, "RPBE": 0.8, "range": "0.23 eV, 35% of their mean size (0.08 eV without RPBE)"}, "reaction_energy_eV": {"rev-vdW-DF2": -0.28, "r²SCAN+rVV10": -0.25, "optB88-vdW": -0.23, "RPBE": -0.08, "range": "0.20 eV, 95% of their mean size (0.05 eV without RPBE)", "signs": "agree"}, "rates": {"about": "By transition-state theory, at kT/h over the highest in free energy of the top and the two sides, with no tunnelling, diffusion or count of equivalent paths. Where two fragments meet, a constant is per site, and is to be multiplied by both coverages. The adsorbate's atoms vibrate harmonically on a rigid slab, with imaginary modes and those under 50 cm⁻¹ raised to that, which understates the entropy of what is loosely bound.", "°C": [200, 300, 400], "forward": {"rev-vdW-DF2_zero_point_change_to_the_top_eV": -0.03, "rev-vdW-DF2_prefactor_over_the_top_at_300_°C_per_s": "2.6e+12", "log10_rate_constant_per_s": {"rev-vdW-DF2": [6.7, 7.7, 8.5], "r²SCAN+rVV10": [5.8, 7.0, 7.8], "optB88-vdW": [6.2, 7.3, 8.1], "RPBE": [4.2, 5.6, 6.7], "range": [2.5, 2.1, 1.8], "range_without_RPBE": [0.9, 0.7, 0.7]}}, "backward": {"rev-vdW-DF2_zero_point_change_to_the_top_eV": -0.01, "rev-vdW-DF2_prefactor_over_the_top_at_300_°C_per_s": "4.0e+12", "log10_rate_constant_per_s": {"rev-vdW-DF2": [3.7, 5.3, 6.4], "r²SCAN+rVV10": [3.1, 4.8, 6.0], "optB88-vdW": [3.7, 5.3, 6.4], "RPBE": [3.3, 4.9, 6.1], "range": [0.6, 0.5, 0.4], "range_without_RPBE": [0.6, 0.5, 0.4]}}}, "in_rev-vdW-DF2": {"apart": {"SiF2I*": "Si to 1 Si", "F*": "F to 1 Si", "SiFI*": "Si to 2 Pt and 1 Si"}, "along_the_path": {"before": {"eV_against_the_top_on_the_structures_mesh": 0.0, "parting_F1–Si2_Å": 1.95, "bonded": "F to 1 Si; Si to 1 Pt and 1 Si"}, "top": {"eV_against_the_top_on_the_structures_mesh": 0.0, "parting_F1–Si2_Å": 2.1, "bonded": "F to 1 Si; Si to 1 Pt"}, "after": {"eV_against_the_top_on_the_structures_mesh": -0.86, "parting_F1–Si2_Å": 3.8, "bonded": "F to 1 Si; Si to 2 Pt and 1 Si"}}, "at_the_top": {"bonds_to_the_slab_Å": {"F1–Si(s)": [1.74], "Si2–Pt(s)": [2.34]}, "own_bonds_Å": {"F1–Si2": 2.1, "Si2–F3": 1.6, "Si2–I4": 2.46}, "bader_charge_e": -0.29, "bader_charges_e": {"F1": -0.88, "Si2": 1.84, "F3": -0.86, "I4": -0.4}, "work_function_eV": {"clean": 5.07, "with_it": 4.97}, "d_band_centre_of_the_bonded_atoms_when_clean_eV": -3.52, "largest_move_of_a_slab_atom_Å": 0.2, "wavenumbers_cm-1": "60i 22 29 71 91 156 183 197 242 420 477 849", "structure_Å": "F1 0.00 0.00 1.58; Si2 0.12 -2.10 1.50; F3 1.59 -2.04 2.13; I4 -1.37 -2.65 3.38; Si(s) -0.26 0.34 -0.10; Pt(s) -0.45 -2.01 -0.77"}}, "run_times": ["a search for a fragment's poses with the learned potential PET-MAD (100 atoms): 496 s on 16 vCPUs (Intel Xeon).", "a search for a step's saddles with the learned potential PET-MAD (100 atoms): 1,318 s on 16 vCPUs (AMD EPYC).", "rev-vdW-DF2 search for a saddle and its ends in our DFT code, with the learned potential PET-MAD choosing the steps, 2 runs (100 atoms): 779 to 830 s each on 16 vCPUs (AMD EPYC).", "rev-vdW-DF2 relaxation of a slab in our DFT code (96 atoms): 43 s on 16 vCPUs (AMD EPYC).", "rev-vdW-DF2 single point on a slab in our DFT code, with a search for lower electronic states, 3 runs (96 to 100 atoms): 25 to 889 s each on 16 vCPUs (AMD EPYC, Intel Xeon).", "r²SCAN+rVV10 single point on a slab in our DFT code, with a search for lower electronic states, 2 runs (96 to 100 atoms): 137 to 205 s each on 16 vCPUs (AMD EPYC).", "optB88-vdW single point on a slab in our DFT code, with a search for lower electronic states, 2 runs (96 to 100 atoms): 42 to 146 s each on 16 vCPUs (AMD EPYC, Intel Xeon).", "RPBE single point on a slab in our DFT code, with a search for lower electronic states, 2 runs (96 to 100 atoms): 25 to 38 s each on 16 vCPUs (AMD EPYC).", "searches for saddles and their ends with a learned potential, and not DFT (100 atoms): 20 s on one shared H100.", "rev-vdW-DF2 force constants of an adsorbate by finite differences in our DFT code (100 atoms): 1,709 s on 16 vCPUs (Intel Xeon)."]}